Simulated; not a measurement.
{"material": "amorphous Ti₀.₈Y₀.₂O₁.₉ on GaN", "family": "amorphous insulators on GaN and silicon carbide", "design": {"channel": "GaN", "host": "Ti", "guest": "Y", "share": 0.2, "nitrogen": 0}, "what": "band alignment of amorphous Ti₀.₈Y₀.₂O₁.₉ on GaN(0001)", "method": "The line-up is the mean of 10 stacks in r²SCAN, and the insulator's edges are the median of 6 vibrating cells in dielectric-dependent PBE0. All were quenched with the learned potential PET-MAD. The channel's edges are HSE06's, with spin–orbit coupling. The code is our DFT code, but for the channel's lattice and spin–orbit shift and the permittivity, which are VASP's. The interfaces are abrupt, with no interlayer. A stack has a gap if r²SCAN gives it over 0.3 eV at its one k-point. The others are averaged in, and the barriers are unsound if they are the majority. VASP is version 6.6.1, in our patched build r9 for the channel, and our patched build r10 for the permittivity. Stacks and cells of the glass are tested by their structures, with limits of our own, and those that fail are left out of the means. A stack fails if no chain of bonds leads through its insulator, if it holds a molecule of N₂, or if it partly crystallised. A cell of the glass fails for either of the last two reasons, and also counts as partly crystallised if neighbouring cations' bond-order vectors q₆ overlap by over 0.5 on average. One with a bond between two anions is also run in r²SCAN on 2×2×2 k-points, and fails unless it has a gap of at least 0.5 eV there. Any that fail several tests are counted under only one. The method's own check against measurements was made without these tests. In 5 of the 6 cells of the glass that count, the conduction edge passes over a different number of empty levels in the snapshot than at rest, so its shift with the vibrations is partly a change of level. PET-MAD gives forces in two ways, as the gradient of its energy and by a quicker direct prediction, which needn't agree with it. The glass alone was quenched with the gradient. The stacks, and the glasses in the method's own check against measurements, were quenched with the direct forces. On average, the middles of the stacks' films are 88% as dense as the glass. The optical permittivity is from r²SCAN in VASP.", "check_against_measurements": {"summary": "Barriers for holes were compared with 18 photoemission values from three groups, mostly of simple oxides on GaN. A change of insulator within one group's values was 0.63 eV off, against 1.03 eV for predicting no change, but among the metal oxides alone it was hardly better than predicting no change. Barriers for electrons failed the same check (1.6 eV off, no better than no change), and oxynitrides, the interface's own dipole and the other properties are unchecked.", "properties": {"barrier for holes": {"bar": "missed, with an error in a change of 0.63 eV, where 0.5 was allowed and predicting no change gives 1.03", "least_change_taken_as_resolved": "0.65 eV"}}, "failed": {"barrier for electrons": "an error in a change of 1.63 eV, against a bar of 0.50 and 1.60 for predicting no change"}}, "known_limit": "Against 12 measured cases on GaN and SiC, ten of this method's conduction edges were within about 0.8 eV, as often high as low. MgO's was about 3 eV too low, and that of an oxide of Al and Ti 1.5 eV too high. So a change in the barrier for electrons between insulators was no better than predicting none.", "caveats": ["By our own rule, a cell is partly crystallised if its cations' strongest Bragg peak is over half a perfect crystal's. Glassy ones have 0.15 to 0.4 of it, and some lie between.", "The hybrid's gaps of these glasses can miss those of real films by about 2 eV either way. Silica's is 9.9 eV against a measured 8.9 (Afanas'ev and Stesmans, 2000), and MgO's barriers on GaN are 2.3 eV for holes and 0.1 for electrons, against a measured 1.2 and 2.8 (Supardan and colleagues, 2019)."], "against_photoemission": "This very pair wasn't compared. In the check's TiO₂ on GaN, the insulator's conduction edge over the channel's valence edge is 0.53 eV above one group's measured value, and the barrier for holes is 0.34 eV above one group's measured value. This design may miss by another amount.", "percent_of_stacks_with_a_gap": 100.0, "channel_gap_ev": 3.154, "values": {"electron_barrier_ev": 0.758, "hole_barrier_ev": 0.845, "insulator_gap_ev": 4.757, "density_g_cm3": 3.843, "optical_permittivity": 4.634}, "standard_errors_of_sampling": {"electron_barrier_ev": 0.07, "hole_barrier_ev": 0.068, "insulator_gap_ev": 0.074, "density_g_cm3": 0.072, "optical_permittivity": 0.08}, "tests_of_the_structures": {"stacks": {"calculated": 10, "passed": 10}, "cells_of_the_glass": {"calculated": 6, "passed": 6}}, "definitions": "The barrier for holes is the channel's valence edge less the insulator's, and that for electrons is the insulator's conduction edge less the channel's. By our own rule, the glass's valence edge passes over one filled level for every 20 anions, which in oxides usually puts it 0.2 to 0.7 eV under the highest, and with nitrogen can put it further. Its conduction edge passes over up to as many empty levels that are spread over fewer than ten atoms.", "run_times": ["r²SCAN and HSE06 on the channel's crystal in our DFT code (4 atoms): 11 s on 16 vCPUs (Intel Xeon).", "melt and quench of the insulator on the channel with PET-MAD, 10 runs (293 atoms): 1,028 to 1,683 s each on 16 vCPUs (AMD EPYC).", "r²SCAN relaxation of the stack in our DFT code, 10 runs (383 atoms): 350 to 833 s each on 16 vCPUs (AMD EPYC).", "melt, quench and vibrations of the glass with PET-MAD, on its energy's gradient, 6 runs (116 atoms): 3,520 to 4,761 s each on 4 vCPUs (AMD EPYC).", "r²SCAN relaxation of the glass in our DFT code, 6 runs (116 atoms): 169 to 1,050 s each on 16 vCPUs (AMD EPYC, Intel Xeon).", "levels of the glass in our DFT code, once with HSE06 and twice with dielectric-dependent PBE0, 6 runs (116 atoms): 367 to 795 s each on 16 vCPUs (AMD EPYC, Intel Xeon)."]}